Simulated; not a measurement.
{"formula": "CsAu", "space_group": "Cmcm", "property": "effective masses", "method": {"name": "r²SCAN without spin–orbit coupling or phonons, as the bare bands' conductivity masses, averaged over each edge's carriers at 300 K", "program": "The DFT code and BoltzTraP2 26.3.1", "known_error": "In our tests against HSE06 with spin–orbit coupling, r²SCAN's mean masses were 8% off for the electrons of 12 semiconductors and 13% off for the holes of nine, which were mostly too light."}, "notes": ["A carrier's mass is the harmonic mean over directions.", "The distance to the next band is the least at one k-point, among the states within 0.1 eV of the edge.", "Coordinates of k are in the reciprocal axes of the conventional cell.", "The remaining notes are on the crystal's structure and ground state.", "In an intermetallic compound, boride, carbide or silicide of a transition metal, the gap in r²SCAN can be too wide as well as too narrow."], "caution": "Some of these results are doubtful; see the notes after them.", "structure": {"cell": {"a": 5.053, "b": 12.71, "c": 4.998}, "sites": [["Cs", "4c", 0, 0.1411, 0.25], ["Au", "4c", 0, 0.4392, 0.25]], "relaxed_in": "r²SCAN", "starting_structure": "a calculated one from the Alexandria database"}, "values": {"electron_mass_mₑ": 0.29, "electron_masses_by_direction_mₑ": {"along c": 0.25, "along b": 0.25, "along a": 0.4}, "electron_density_of_states_mass_mₑ": 0.65, "effective_density_of_conduction_states_at_300_K_per_cm3": 1.3e+19, "conduction_bottom_at": "near k = (0.43, 0, 0)", "distance_to_the_next_conduction_band_eV": 1.12, "hole_mass_mₑ": 0.38, "hole_masses_by_direction_mₑ": {"along c": 0.33, "along b": 0.41, "along a": 0.42}, "hole_density_of_states_mass_mₑ": 0.55, "effective_density_of_valence_states_at_300_K_per_cm3": 1e+19, "valence_top_at": "near k = (0.5, 0, 0)", "distance_to_the_next_valence_band_eV": 2.43}, "ground_state": {"method": "r²SCAN", "program": "dft", "energy_above_hull_meV_per_atom": 0, "magnetic_order": "none"}, "notes_on_the_results": {"notes": ["HSE06 puts the conduction bottom near k = (0, 1, 0.33), so the electrons' masses may differ from these.", "Spin–orbit coupling may invert these bands, which would make these masses false."]}, "run_times": {"this_property": ["r²SCAN single point with band energies, 7 runs (4 atoms, 160 k-points): from 8 s (bands at 1 k-point) to 25 s (bands at 320 k-points) on 4 vCPUs (Intel Xeon), summing to 2.0 min.", "BoltzTraP2, band interpolation and Boltzmann transport (4 atoms, 2 bands, 732 irreducible k-points): 30 s on 4 vCPUs (AMD EPYC).", "Together these used 10 vCPU-minutes."]}}